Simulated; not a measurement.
{"formula": "C12H16I3KMnO15", "space_group": "P1", "property": "Bader charges", "method": {"name": "r²SCAN+U+rVV10 (U = 1.7 eV on Mn), with Bader's analysis of the density", "program": "our DFT code", "known_error": "In our tests on over 100 crystals, our DFT code's and VASP's mean charges of an element differed by 0.01 e in the median, and by about 0.3 e at most, in perchlorates, where our DFT code's match a calculation with all the electrons."}, "notes": ["Sites are numbered by element in the order of the structure's list, and are given only where an element's atoms differ by 0.05 e or more.", "A Bader charge is not an oxidation state: in a salt it's usually smaller, and in an alloy it also counts how the atoms share the space.", "Our own script averages the atoms' charges, and gives any maximum of the density on a bond between two like atoms of a non-metal or metalloid to those atoms.", "The values leave out spin–orbit coupling.", "The remaining notes are on the crystal's structure and ground state.", "In our tests on oxides of divalent Mn or Ni, the gap in r²SCAN with a U was mostly too narrow, by up to 1.8 eV.", "With spin–orbit coupling a gap in r²SCAN+U+rVV10 is usually too narrow, so it needn't be nearer the real one than the gap without.", "r²SCAN+U+rVV10 can choose the wrong magnetic order, or give one to a crystal that really has none."], "caution": "The crystal's structure or ground state is in some doubt; see the notes after the results.", "structure": {"cell": {"a": 5.752, "b": 9.037, "c": 10.891, "alpha": 92.43, "beta": 92.36, "gamma": 97.21}, "sites": [["K", "1a", -0.0027, 0.0049, -0.003], ["Mn", "1a", 0.6181, 0.0968, 0.7326], ["H", "1a", 0.0656, 0.0039, 0.6996], ["H", "1a", 0.0844, 0.6407, 0.9173], ["H", "1a", 0.1377, 0.6528, 0.7157], ["H", "1a", 0.1423, 0.0216, 0.2883], ["H", "1a", 0.1585, 0.2713, 0.3025], ["H", "1a", 0.2701, 0.3443, 0.0066], ["H", "1a", 0.3975, 0.3648, 0.8149], ["H", "1a", 0.4405, 0.4218, 0.1883], ["H", "1a", 0.4835, 0.9571, 0.9577], ["H", "1a", 0.5043, -0.0106, 0.3936], ["H", "1a", 0.523, 0.3284, 0.4207], ["H", "1a", 0.463, 0.1324, 0.9658], ["H", "1a", 0.7054, 0.4957, 0.9132], ["H", "1a", 0.8357, 0.0858, 0.5025], ["H", "1a", 0.8011, 0.491, 0.6389], ["H", "1a", 0.9078, 0.7943, 0.5909], ["C", "1a", 0.2671, 0.0739, 0.5169], ["C", "1a", 0.303, 0.2167, 0.2678], ["C", "1a", 0.4292, 0.3013, 0.1663], ["C", "1a", 0.4975, 0.0923, 0.4499], ["C", "1a", 0.5049, 0.223, 0.3657], ["C", "1a", 0.6127, 0.7616, 0.7022], ["C", "1a", 0.6755, 0.2579, 0.1806], ["C", "1a", 0.738, 0.4366, 0.8268], ["C", "1a", 0.7788, 0.5484, 0.7274], ["C", "1a", 0.8719, 0.8036, 0.6893], ["C", "1a", 0.9555, 0.3576, 0.8464], ["C", "1a", 0.9758, 0.6788, 0.7549], ["O", "1a", 0.0091, 0.7207, 0.8812], ["O", "1a", 0.0809, 0.0391, 0.4531], ["O", "1a", 0.1417, 0.4362, 0.8874], ["O", "1a", 0.2263, 0.0696, 0.2213], ["O", "1a", 0.2799, 0.0951, 0.6325], ["O", "1a", 0.3373, 0.2629, 0.0467], ["O", "1a", 0.4676, 0.8482, 0.7046], ["O", "1a", 0.484, 0.0465, 0.9104], ["O", "1a", 0.5437, 0.3293, 0.7896], ["O", "1a", 0.5605, 0.6168, 0.7147], ["O", "1a", 0.6896, 0.1159, 0.5377], ["O", "1a", 0.7177, 0.2216, 0.2966], ["O", "1a", 0.8155, 0.2512, 0.1017], ["O", "1a", 0.9282, 0.9493, 0.7392], ["O", "1a", 0.9373, 0.2208, 0.8185], ["I", "1a", 0.2183, 0.5984, 0.4385], ["I", "1a", 0.498, 0.7347, 0.0816], ["I", "1a", 0.8716, 0.6737, 0.2626]], "relaxed_in": "r²SCAN+U+rVV10 (U = 1.7 eV on Mn)", "starting_structure": "a measured one from the Crystallography Open Database"}, "values": {"mean_charges_e": {"K": 0.89, "Mn": 1.62, "H": 0.36, "C": 0.9, "O": -1.22, "I": -0.24}, "charges_of_unlike_sites_e": {"H1": 0.66, "H2": 0.61, "H3": 0.09, "H4": 0.62, "H5": 0.08, "H6": 0.65, "H7": 0.64, "H8": 0.1, "H9": 0.59, "H10": 0.09, "H11": 0.07, "H12": 0.65, "H13": 0.1, "H14": 0.66, "H15": 0.07, "H16": 0.1, "C1": 1.75, "C2": 0.55, "C3": 0.55, "C4": 0.51, "C5": 0.4, "C6": 1.66, "C7": 1.65, "C8": 0.51, "C9": 0.38, "C10": 0.55, "C11": 1.76, "C12": 0.56, "O1": -1.18, "O2": -1.27, "O3": -1.28, "O4": -1.18, "O5": -1.27, "O6": -1.21, "O7": -1.25, "O8": -1.28, "O9": -1.2, "O10": -1.13, "O11": -1.23, "O12": -1.12, "O13": -1.24, "O14": -1.22, "O15": -1.28, "I1": -0.32, "I2": -0.41, "I3": 0.0}, "mean_basin_volumes_Å3": {"K": 19.7, "Mn": 10.0, "H": 4.1, "C": 5.9, "O": 15.5, "I": 49.3}}, "ground_state": {"method": "r²SCAN+U+rVV10", "program": "our DFT code", "energy_above_hull_meV_per_atom": 160, "magnetic_order": "ferromagnetic", "kind_of_order_is_decided_in_this_method": false}, "notes_on_the_results": {"notes": ["The basins leave out 2% of the cell, where the density is under 0.001 electrons per bohr³.", "The remaining notes are on the crystal's structure and ground state.", "The magnetic order is undecided, since the lowest states are too close to rank with confidence."]}, "run_times": {"this_property": ["Our DFT code, r²SCAN+U+rVV10 single point with Bader charges (48 atoms, 80 k-points, spin-polarised): 4.8 min on 16 vCPUs (AMD EPYC)."]}}